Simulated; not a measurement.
{"formula": "RbMg2Cd2Sb3", "space_group": "P-4m2", "property": "relaxed structure and formation energy", "method": {"name": "r²SCAN+rVV10", "program": "dft"}, "notes": ["A learned potential took the relaxation's first steps, and DFT finished it. No distortion of lower symmetry was looked for, except any that an order of spins or orbitals brings, so the crystal may be unstable against one.", "The values with spin–orbit coupling rest on a further run, with no atom moved. All the others leave it out.", "The hull is built from a list of measured and predicted phases of these elements, in the same method. Most of those were relaxed by a learned potential and then loosely by DFT, which in a few left the potential's cell as it was.", "A label such as Sb1 counts that element's sites, in the structure's order.", "The formation energy is relative to bcc Rb, hcp Mg, hcp Cd and rhombohedral Sb.", "Without spin–orbit coupling, a narrow gap in r²SCAN+rVV10 of a compound of Sb, Te, Hg or Tl can be too wide as well as too narrow.", "With spin–orbit coupling a gap in r²SCAN+rVV10 is usually too narrow, so it needn't be nearer the real one than the gap without."], "structure": {"cell": {"a": 4.673, "c": 11.228}, "sites": [["Rb", "1a", 0, 0, 0], ["Mg", "2g", 0, 0.5, 0.3349], ["Cd", "2g", 0, 0.5, 0.6655], ["Sb", "1d", 0, 0, 0.5], ["Sb", "2f", 0.5, 0.5, 0.1904]], "relaxed_in": "r²SCAN+rVV10", "before_relaxation": {"source": "a calculated one from the Open Quantum Materials Database", "space_group": "P-4m2", "cell": {"a": 4.726, "c": 11.267}, "sites": [["Rb", "1a", 0, 0, 0], ["Mg", "2g", 0, 0.5, 0.3332], ["Cd", "2g", 0, 0.5, 0.6669], ["Sb", "1d", 0, 0, 0.5], ["Sb", "2f", 0.5, 0.5, 0.1868]]}}, "values": {"formation_energy_eV_per_atom": -0.435, "energy_above_hull_meV_per_atom": 0, "cohesive_energy_eV_per_atom": 2.37, "band_gap_eV": 0.79, "gap_is_direct": false, "least_direct_gap_eV": 0.83, "density_g_per_cm3": 4.9, "volume_Å3_per_atom": 30.65, "magnetic_order": "none", "formation_energy_with_spin_orbit_eV_per_atom": -0.434, "band_gap_with_spin_orbit_eV": 0.63, "least_direct_gap_with_spin_orbit_eV": 0.67, "dimensions_of_bonding": 3, "is_polar": false, "nearest_neighbours_Å": {"Cd–Sb": 2.84, "Mg–Sb": 2.84, "Rb–Sb": 3.94}, "neighbours": {"Rb": "8 Sb at 3.94 Å, 4 Cd at 4.42 Å, 4 Mg at 4.43 Å and 4 Rb at 4.67 Å", "Mg": "4 Sb (2 at 2.84 and 2 at 2.98 Å) and 4 Cd at 3.30 Å", "Cd": "4 Sb (2 at 2.84 and 2 at 2.99 Å) and 4 Mg at 3.30 Å", "Sb1": "4 Mg at 2.98 Å and 4 Cd at 2.99 Å", "Sb2": "2 Cd at 2.84 Å, 2 Mg at 2.84 Å and 4 Rb at 3.94 Å"}, "lowest_mixture_of_other_formulas": [{"formula": "RbMg3CdSb3", "space_group": "Pmm2", "share_of_atoms": 0.667, "formation_energy_eV_per_atom": -0.521, "structure_is_from": "OQMD"}, {"formula": "RbCd4Sb3", "space_group": "Cmcm", "share_of_atoms": 0.333, "formation_energy_eV_per_atom": -0.254, "structure_is_from": "our own calculations"}], "energy_above_that_mixture_meV_per_atom": -3}, "notes_on_the_results": {"notes": ["Another structure of this formula, one from OQMD in space group Pmmm, lies 2 meV per atom below the crystal, which counts as a tie, and has nearly the same volume.", "No moments survive from a start with parallel spins.", "The band gap is indirect, from a point near k = (0.03, 0.03, 0) to Z. At their nearest, the two edges' k-points lie 0.28 Å⁻¹ apart. The least direct gap lies at Γ. Here k is in the reciprocal axes of the conventional cell."], "on_the_method": {"known_error": "On compounds with a large volume per atom in our tests, it missed measured formation enthalpies by 0.06 eV per atom and volumes by 1.7% on average. Its competing phases and elements may have used any of our builds. Put on one zero, their energies agreed within 0.13 meV per atom in nine of ten, but about one magnetic run in fifty ended in another state."}}, "run_times": {"relaxation_and_ground_state": ["The learned potential PET-MAD, first guess at the structure, which DFT may not use (8 atoms): 14 s on 4 vCPUs (AMD EPYC).", "r²SCAN+rVV10 single point, 4 runs (8 atoms): from 15 s (64 k-points) to 20 s (192 k-points) on 4 vCPUs (Intel Xeon), summing to 72 s.", "r²SCAN+rVV10 relaxation (8 atoms, 72 k-points, 5 steps): 27 s on 4 vCPUs (Intel Xeon).", "r²SCAN+rVV10 single point with band energies (8 atoms, 100 k-points, bands at 70 k-points): 15 s on 16 vCPUs (Intel Xeon).", "r²SCAN+rVV10 single point with band energies (8 atoms, 100 k-points, bands at 20 k-points): 31 s on 4 vCPUs (Intel Xeon).", "r²SCAN+rVV10+SOC single point with band energies, 2 runs (8 atoms, 64 k-points): 15 s (bands at 10 k-points) and 28 s (with a search for the band edges over many further k-points) on 16 vCPUs (Intel Xeon).", "Together these used 25 vCPU-minutes."]}}